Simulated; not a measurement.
{"series": "Ions by the loss of Cl from BHₙCl, in the gas", "what_changes": "the number of H ligands, n", "about": "These values are gathered from the members' own records, and the series may have further members that aren't given here. A pair of members is compared in the methods that have both. The methods disagree on it if two put it in opposite orders, each by more than any stated margin, and it's otherwise too close to tell if one is within that margin. Signs are counted likewise. A percentage is null where the mean size is within the margin. Agreement between methods doesn't show that they're right.", "quantities": [{"quantity": "the threshold at 0 K of dissociative attachment, with the electron on what is lost, in eV", "methods_and_checks": ["A threshold is the least energy that an electron has to bring for the parts at rest, with no barrier or resonance calculated, and a negative one means that the step gives out energy. Single points in PySCF, in a triple-zeta basis with diffuse functions (quadruple zeta for CCSD(T)), on ωB97X-D3(BJ) structures, with a shared spin–orbit shift and, unless the value is vertical, zero-point energy. A member may never have been made. Each ion has the lowest form that any start reached. Other isomers weren't searched for, and may lie lower. Thresholds of attachment aren't checked against measurements."], "members": [{"member": "e⁻ + BCl → B + Cl⁻", "ωB97M-V": 1.75, "PBE0-D3(BJ)": 1.73, "r²SCAN-D4": 1.68, "B2GP-PLYP-D3(BJ)": 1.62, "CCSD(T)": 1.68}, {"member": "e⁻ + BHCl → BH + Cl⁻", "ωB97M-V": 0.81, "PBE0-D3(BJ)": 1.26, "r²SCAN-D4": 1.4, "B2GP-PLYP-D3(BJ)": 0.99, "CCSD(T)": 0.76}], "agreement": {"margin": 0.05, "all methods": {"on_each_member's_sign": {"agree": 2, "disagree": 0}, "on_each_pair's_order": {"agree": 1, "disagree": 0}}, "PBE0-D3(BJ) against ωB97M-V": {"on_each_member's_sign": {"agree": 2, "disagree": 0}, "on_each_pair's_order": {"agree": 1, "disagree": 0}, "mean_difference": 0.215, "mean_absolute_difference_as_percent_of_the_mean_size": 18.4, "mean_absolute_difference_in_changes_between_members_as_percent_of_their_mean_size": 50.0}, "r²SCAN-D4 against ωB97M-V": {"on_each_member's_sign": {"agree": 2, "disagree": 0}, "on_each_pair's_order": {"agree": 1, "disagree": 0}, "mean_difference": 0.26, "mean_absolute_difference_as_percent_of_the_mean_size": 25.8, "mean_absolute_difference_in_changes_between_members_as_percent_of_their_mean_size": 70.2}, "B2GP-PLYP-D3(BJ) against ωB97M-V": {"on_each_member's_sign": {"agree": 2, "disagree": 0}, "on_each_pair's_order": {"agree": 1, "disagree": 0}, "mean_difference": 0.025, "mean_absolute_difference_as_percent_of_the_mean_size": 12.1, "mean_absolute_difference_in_changes_between_members_as_percent_of_their_mean_size": 33.0}, "CCSD(T) against ωB97M-V": {"on_each_member's_sign": {"agree": 2, "disagree": 0}, "on_each_pair's_order": {"agree": 1, "disagree": 0}, "mean_difference": -0.06, "mean_absolute_difference_as_percent_of_the_mean_size": 4.7, "mean_absolute_difference_in_changes_between_members_as_percent_of_their_mean_size": 2.1}}}, {"quantity": "the threshold at 0 K of dissociative ionisation, in eV", "methods_and_checks": ["A threshold is the least energy that an electron has to bring for the parts at rest, with no barrier or resonance calculated, and a negative one means that the step gives out energy. Single points in PySCF, in a triple-zeta basis with diffuse functions (quadruple zeta for CCSD(T)), on ωB97X-D3(BJ) structures, with a shared spin–orbit shift and, unless the value is vertical, zero-point energy. A member may never have been made. Each ion has the lowest form that any start reached. Other isomers weren't searched for, and may lie lower. The check that follows covers only the members that are marked as within it. On 16 measured thresholds of dissociative ionisation (of halomethanes, three hydrides and three carbonyls), ωB97M-V is off by a mean of 0.25 eV (2.1%), which passes the limit of 3% that was set beforehand, as do its trends."], "members": [{"member": "e⁻ + BCl → B⁺ + Cl + 2 e⁻", "ωB97M-V": 13.59, "PBE0-D3(BJ)": 13.89, "r²SCAN-D4": 14.02, "B2GP-PLYP-D3(BJ)": 13.59, "CCSD(T)": 13.44}, {"member": "e⁻ + BHCl → BH⁺ + Cl + 2 e⁻", "ωB97M-V": 14.14, "PBE0-D3(BJ)": 14.3, "r²SCAN-D4": 14.33, "B2GP-PLYP-D3(BJ)": 14.01, "CCSD(T)": 14.06}], "agreement": {"margin": 0.05, "all methods": {"on_each_member's_sign": {"agree": 2, "disagree": 0}, "on_each_pair's_order": {"agree": 1, "disagree": 0}}, "PBE0-D3(BJ) against ωB97M-V": {"on_each_member's_sign": {"agree": 2, "disagree": 0}, "on_each_pair's_order": {"agree": 1, "disagree": 0}, "mean_difference": 0.23, "mean_absolute_difference_as_percent_of_the_mean_size": 1.7, "mean_absolute_difference_in_changes_between_members_as_percent_of_their_mean_size": 25.5}, "r²SCAN-D4 against ωB97M-V": {"on_each_member's_sign": {"agree": 2, "disagree": 0}, "on_each_pair's_order": {"agree": 1, "disagree": 0}, "mean_difference": 0.31, "mean_absolute_difference_as_percent_of_the_mean_size": 2.2, "mean_absolute_difference_in_changes_between_members_as_percent_of_their_mean_size": 43.6}, "B2GP-PLYP-D3(BJ) against ωB97M-V": {"on_each_member's_sign": {"agree": 2, "disagree": 0}, "on_each_pair's_order": {"agree": 1, "disagree": 0}, "mean_difference": -0.065, "mean_absolute_difference_as_percent_of_the_mean_size": 0.5, "mean_absolute_difference_in_changes_between_members_as_percent_of_their_mean_size": 23.6}, "CCSD(T) against ωB97M-V": {"on_each_member's_sign": {"agree": 2, "disagree": 0}, "on_each_pair's_order": {"agree": 1, "disagree": 0}, "mean_difference": -0.115, "mean_absolute_difference_as_percent_of_the_mean_size": 0.8, "mean_absolute_difference_in_changes_between_members_as_percent_of_their_mean_size": 12.7}}}, {"quantity": "the threshold at 0 K of dissociative attachment, with the electron on what remains, in eV", "methods_and_checks": ["A threshold is the least energy that an electron has to bring for the parts at rest, with no barrier or resonance calculated, and a negative one means that the step gives out energy. Single points in PySCF, in a triple-zeta basis with diffuse functions (quadruple zeta for CCSD(T)), on ωB97X-D3(BJ) structures, with a shared spin–orbit shift and, unless the value is vertical, zero-point energy. A member may never have been made. Each ion has the lowest form that any start reached. Other isomers weren't searched for, and may lie lower. Thresholds of attachment aren't checked against measurements."], "members": [{"member": "e⁻ + BCl → B⁻ + Cl", "ωB97M-V": 5.02, "PBE0-D3(BJ)": 4.78, "r²SCAN-D4": 4.68, "B2GP-PLYP-D3(BJ)": 4.91, "CCSD(T)": 4.95}, {"member": "e⁻ + BHCl → BH⁻ + Cl", "ωB97M-V": 4.26, "PBE0-D3(BJ)": 4.39, "r²SCAN-D4": 4.45, "B2GP-PLYP-D3(BJ)": 4.35, "CCSD(T)": 4.18}], "agreement": {"margin": 0.05, "all methods": {"on_each_member's_sign": {"agree": 2, "disagree": 0}, "on_each_pair's_order": {"agree": 1, "disagree": 0}}, "PBE0-D3(BJ) against ωB97M-V": {"on_each_member's_sign": {"agree": 2, "disagree": 0}, "on_each_pair's_order": {"agree": 1, "disagree": 0}, "mean_difference": -0.055, "mean_absolute_difference_as_percent_of_the_mean_size": 4.0, "mean_absolute_difference_in_changes_between_members_as_percent_of_their_mean_size": 48.7}, "r²SCAN-D4 against ωB97M-V": {"on_each_member's_sign": {"agree": 2, "disagree": 0}, "on_each_pair's_order": {"agree": 1, "disagree": 0}, "mean_difference": -0.075, "mean_absolute_difference_as_percent_of_the_mean_size": 5.7, "mean_absolute_difference_in_changes_between_members_as_percent_of_their_mean_size": 69.7}, "B2GP-PLYP-D3(BJ) against ωB97M-V": {"on_each_member's_sign": {"agree": 2, "disagree": 0}, "on_each_pair's_order": {"agree": 1, "disagree": 0}, "mean_difference": -0.01, "mean_absolute_difference_as_percent_of_the_mean_size": 2.2, "mean_absolute_difference_in_changes_between_members_as_percent_of_their_mean_size": 26.3}, "CCSD(T) against ωB97M-V": {"on_each_member's_sign": {"agree": 2, "disagree": 0}, "on_each_pair's_order": {"agree": 1, "disagree": 0}, "mean_difference": -0.075, "mean_absolute_difference_as_percent_of_the_mean_size": 1.6, "mean_absolute_difference_in_changes_between_members_as_percent_of_their_mean_size": 1.3}}}]}